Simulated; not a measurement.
{"formula": "BiRhS", "space_group": "P2_13", "property": "surface energy and band edges", "of": {"face": "(1 0 0)", "termination": "BiS, with Rh at 0.63 Å beneath it as cut"}, "method": {"name": "r²SCAN on a slab, with HSE06 for the band edges that are marked so", "program": "dft", "known_error": "In our tests on ten faces, ionisation energies were on average 0.4 eV off in HSE06 and 0.8 in r²SCAN, and up to 1.1 and 1.7 too low (MgO), and seven faces' affinities 0.3 and 0.4 eV off on average, and up to 0.9 and 1.2; the surface energy is untested."}, "notes": ["The band edges are the crystal's own, and leave out the face's states in the gap.", "The cut breaks 5.2 Bi–Rh (2.68 Å) and 5.2 Rh–S (2.47 Å) bonds per nm², for the two new faces together.", "The slab is bare and stoichiometric. A learned potential (PET-OMat) chose its cut and starting positions, from which r²SCAN relaxed it, with its middle held. A reconstruction may have been missed.", "The remaining notes are on the crystal's structure and ground state.", "Without spin–orbit coupling, the gap in r²SCAN of a compound of Pb, Bi or Po can be far wider than the real one, as it is in PbTe and Bi₂Te₃.", "With spin–orbit coupling a gap in r²SCAN is usually too narrow, so it needn't be nearer the real one than the gap without."], "structure": {"cell": {"a": 6.183}, "sites": [["Bi", "4a", 0.3723, 0.3723, 0.3723], ["Rh", "4a", 0.0205, 0.0205, 0.0205], ["S", "4a", 0.6185, 0.6185, 0.6185]], "relaxed_in": "r²SCAN", "starting_structure": "a calculated one from the Materials Project", "slab": {"atoms": 36, "thickness_A": 18.5, "surface_cell": {"a": 6.18, "b": 6.18, "gamma": 90.0}}}, "values": {"surface_energy_J_per_m2": 0.87, "ionisation_energy_eV": 4.87, "electron_affinity_eV": 4.28, "ionisation_energy_hse06_eV": 5.07, "electron_affinity_hse06_eV": 4.13, "gap_at_face_eV": 0.23, "filled_surface_states_above_valence_top_eV": 0.2, "empty_surface_states_below_conduction_bottom_eV": 0.16, "tensile_surface_stress_averaged_over_directions_N_per_m": 0.0, "outer_atoms_move_out_from_slab_middle_A": {"S": -0.17, "Bi": 0.04}}, "ground_state": {"method": "r²SCAN", "program": "dft", "energy_above_hull_meV_per_atom": 0, "magnetic_order": "none"}, "notes_on_the_results": {"notes": ["The band edges in HSE06 rest on its gap for the crystal, of 0.94 eV. In our tests on eight semiconductors of Ru or Ir, HSE06's gaps were 0.3 eV wider than measured on average, and r²SCAN's were the nearer in six.", "The values leave out spin–orbit coupling, which takes the crystal's gap from 0.59 to 0.45 eV, and can move both band edges."]}, "run_times": {"this_property": ["The learned potential PET-OMat, first guess at the structure, which DFT may not use (12 atoms): 9 s on 4 vCPUs (AMD EPYC).", "The learned potential PET-OMat, screening and relaxations of candidate slabs, 3 runs (at most 128 atoms): from 49 s (1 face) to 4.0 min (7 faces) on 16 vCPUs, summing to 5.8 min.", "r²SCAN relaxation in a fixed cell, 8 runs (cell with vacuum): from 23 s (24 atoms, 16 k-points, 5 steps) to 2.7 min (60 atoms, 30 k-points, 7 steps) on 16 vCPUs (AMD EPYC), summing to 9.4 min.", "r²SCAN single point, 10 runs: from 13 s (24 atoms, 25 k-points, cell with vacuum) to 2.5 min (72 atoms, 36 k-points, cell with vacuum) on 16 vCPUs (AMD EPYC), summing to 9.2 min.", "r²SCAN single point, 2 runs: 20 s (12 atoms, 150 k-points) and 22 s (24 atoms, 9 k-points, cell with vacuum) on 4 vCPUs (AMD EPYC).", "r²SCAN single point with band energies, 2 runs (cell with vacuum): 45 s (36 atoms, 25 k-points, bands at 16 k-points) and 3.5 min (72 atoms, 36 k-points, bands at 14 k-points) on 16 vCPUs (AMD EPYC).", "r²SCAN single point with band energies, 2 runs (12 atoms, bands at 1 k-point): 9 s (54 k-points) and 10 s (5×5×5 k-mesh) on 4 vCPUs (AMD EPYC).", "HSE06 single point with band energies (12 atoms, 54 k-points, bands at 4 k-points): 32 s on 16 vCPUs (AMD EPYC).", "HSE06 single point (12 atoms, 54 k-points): 32 s on 16 vCPUs (AMD EPYC).", "HSE06 single point, 3 runs (cell with vacuum): from 45 s (24 atoms, 9 k-points) to 6.1 min (48 atoms, 8 k-points) on 16 vCPUs (AMD EPYC), summing to 9.8 min.", "Together these used 11 vCPU-hours.", "These runs were for 3 cuts of its faces together."]}}